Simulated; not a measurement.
{"title": "The residual resistivity of amorphous Ta48Ti12N40", "composition, at.%": {"Ta": 47.9, "Ti": 12.1, "N": 40.0}, "series": ["The residual resistivity of amorphous Ta–Ti–N with Ta:Ti about 4:1", "The residual resistivity of amorphous Ta–Ti–N with about 40 at.% N"], "method": "The Kubo–Greenwood formula, summed by our own script on the levels and velocities of plane-wave PAW DFT in VASP 6.6.1, in r²SCAN, PBEsol and LDA, all on structures that PBEsol relaxed at 520 eV on 2×2×2 k-points. Each method has one self-consistent run on each cell, on 8 other inequivalent k-points, at 400 eV, with a Gaussian smearing of 0.1 eV and the PBE PAW datasets N, Ti_pv and Ta. The runs have no spin, and no moments were tried. A periodic cell conducts perfectly by itself, so each one's conductivity, as a mean over directions, was summed with an added scattering rate η of 0.1 to 0.5 eV (a Lorentzian's half width), and fitted to 1/(ρ + aη) + cη. The result is the cells' mean ρ, and the extrapolation is our own. The atoms are at rest, so it leaves out phonons, as well as grain boundaries, surfaces, spin–orbit coupling and localisation beyond the cell.", "structures found by": "Three glasses of 140 atoms in a cube were quenched on the learned potential PET-MAD-XS, which has no spin, with every mass set to 40 u. Each random packing was held at 4200 K for 4 ps, cooled to 1260 K at a fixed volume, in 20 ps, and then further at zero pressure. The learned potential PET-MAD relaxed its atoms, and PBEsol then relaxed those and its volume. That is a far faster quench than any real one, and a deposited film may be less dense, differently ordered, partly crystalline or of several phases.", "our tests": "We haven't tested the size of the glass's cell, or the speed of its quench.", "lab check": "This method missed its lab check on glasses. r²SCAN (or PBEsol, for one with moments) was off by a factor of 1.5 on average, where our limit for passing is 1.35, against the measured resistivities of 14 amorphous alloys of transition metals with Si, Al or N. It was too low for 12 of them, and sevenfold too low for the richest in Si. It also put two of Ti with Si in the wrong order, among three pairs that differ only in composition. All were of two elements, only one had N, and none had Cu, Ru, Rh, Ir, B, C, O or two transition metals.", "doubts": ["Some of these results are doubtful; see the notes after them."], "results": {"r²SCAN": {"the residual resistivity, in µΩ·cm": 235, "the same from each cell alone, µΩ·cm": [237, 226, 242], "the same from η of 0.2 to 0.6 eV, µΩ·cm": 232, "states at the Fermi level, per eV and atom": 0.4}, "PBEsol": {"the residual resistivity, in µΩ·cm": 218, "the same from each cell alone, µΩ·cm": [219, 209, 227], "the same from η of 0.2 to 0.6 eV, µΩ·cm": 215, "states at the Fermi level, per eV and atom": 0.45}, "LDA": {"the residual resistivity, in µΩ·cm": 215, "the same from each cell alone, µΩ·cm": [215, 206, 224], "the same from η of 0.2 to 0.6 eV, µΩ·cm": 213, "states at the Fermi level, per eV and atom": 0.45}}, "the methods' range, as % of their mean": 9, "each element's rough share of the states at the Fermi level within the atoms' spheres, in r²SCAN, %": {"Ta": 72, "Ti": 20, "N": 8}, "the relaxed cells, in PBEsol": {"density, g/cm³": 12.5, "shortest and typical distance from an atom of the first element to the nearest of the second, Å": {"Ti–Ti": [2.59, 2.91], "Ti–N": [1.89, 2.02], "Ti–Ta": [2.47, 2.81], "N–N": [2.49, 2.71], "N–Ta": [1.97, 2.07], "Ta–Ta": [2.65, 2.79]}}, "the first cell": {"vectors, Å": [[12.223, 0.0, 0.0], [0.0, 12.223, 0.0], [0.0, 0.0, 12.223]], "atoms, Å": [["N", 6.97, 10.1, 0.18], ["N", 10.96, 3.06, 6.41], ["N", 2.25, 8.38, 1.8], ["N", 8.79, 1.81, 0.6], ["N", 11.7, 0.43, 7.12], ["N", 11.55, 7.75, 0.59], ["N", 10.55, 4.84, 8.53], ["N", 5.23, 1.25, 4.76], ["N", 2.82, 3.21, 10.39], ["N", 5.44, 7.64, 4.9], ["N", 0.53, 3.15, 8.55], ["N", 0.5, 6.55, 6.63], ["N", 8.39, 7.12, 2.72], ["N", 0.72, 3.71, 4.98], ["N", 4.75, 6.35, 2.54], ["N", 2.51, 8.35, 4.9], ["N", 2.37, 11.23, 9.47], ["N", 1.2, 4.43, 2.1], ["N", 4.06, 7.18, 8.18], ["N", 7.15, 3.81, 11.33], ["N", 6.06, 10.46, 8.69], ["N", 6.92, 11.89, 1.91], ["N", 12.13, 6.97, 3.22], ["N", 2.74, 6.0, 0.57], ["N", 9.35, 1.24, 7.62], ["N", 4.88, 3.94, 5.66], ["N", 2.89, 11.5, 6.42], ["N", 4.71, 9.83, 3.19], ["N", 0.83, 5.89, 9.66], ["N", 9.1, 7.03, 5.69], ["N", 7.41, 12.15, 10.78], ["N", 10.52, 7.78, 10.18], ["N", 11.19, 0.94, 9.82], ["N", 1.03, 0.87, 4.7], ["N", 11.67, 0.76, 2.66], ["N", 9.69, 10.58, 7.95], ["N", 6.54, 7.4, 0.62], ["N", 9.09, 10.2, 5.36], ["N", 10.33, 4.19, 11.69], ["N", 2.86, 5.48, 4.17], ["N", 12.08, 10.0, 2.74], ["N", 3.19, 11.98, 3.19], ["N", 4.84, 4.86, 11.31], ["N", 7.17, 2.19, 6.28], ["N", 4.13, 3.1, 1.99], ["N", 6.5, 4.87, 3.93], ["N", 10.03, 4.2, 2.41], ["N", 1.53, 9.18, 11.22], ["N", 8.38, 6.07, 10.21], ["N", 7.48, 9.52, 3.16], ["N", 9.59, 10.53, 10.64], ["N", 0.57, 10.14, 7.73], ["N", 2.18, 1.31, 12.08], ["N", 3.97, 10.16, 11.97], ["N", 8.92, 4.27, 5.28], ["N", 2.45, 4.81, 7.13], ["Ti", 5.59, 8.74, 11.78], ["Ti", 0.15, 4.54, 6.97], ["Ti", 9.15, 2.26, 5.78], ["Ti", 5.28, 2.92, 3.68], ["Ti", 1.11, 8.61, 3.48], ["Ti", 11.67, 4.06, 1.14], ["Ti", 3.91, 7.98, 3.34], ["Ti", 5.57, 11.67, 0.14], ["Ti", 0.96, 5.34, 3.86], ["Ti", 8.33, 11.69, 0.39], ["Ti", 10.16, 2.02, 2.32], ["Ti", 8.76, 8.39, 4.23], ["Ti", 4.86, 5.74, 4.55], ["Ti", 9.91, 6.27, 11.54], ["Ti", 7.43, 1.81, 11.24], ["Ti", 10.75, 2.49, 8.36], ["Ti", 9.4, 5.38, 6.94], ["Ta", 5.79, 8.37, 8.57], ["Ta", 6.74, 5.89, 11.49], ["Ta", 3.16, 0.93, 5.05], ["Ta", 0.98, 1.97, 10.39], ["Ta", 11.19, 6.88, 5.18], ["Ta", 6.94, 4.2, 5.91], ["Ta", 9.89, 8.72, 6.78], ["Ta", 4.57, 5.22, 7.37], ["Ta", 10.69, 11.3, 1.94], ["Ta", 0.39, 11.9, 8.86], ["Ta", 10.17, 9.06, 11.94], ["Ta", 6.09, 9.59, 4.67], ["Ta", 3.33, 1.24, 1.63], ["Ta", 7.66, 10.18, 7.3], ["Ta", 3.99, 8.08, 6.37], ["Ta", 7.08, 5.6, 8.49], ["Ta", 8.66, 7.79, 9.15], ["Ta", 5.64, 3.65, 9.68], ["Ta", 7.72, 2.27, 8.25], ["Ta", 10.82, 4.01, 4.52], ["Ta", 9.95, 11.83, 6.38], ["Ta", 11.08, 9.59, 9.19], ["Ta", 4.4, 6.53, 10.08], ["Ta", 11.75, 4.42, 10.23], ["Ta", 0.57, 1.99, 6.32], ["Ta", 3.03, 0.45, 8.11], ["Ta", 6.77, 6.05, 2.16], ["Ta", 9.24, 12.2, 9.34], ["Ta", 0.78, 2.42, 3.29], ["Ta", 5.41, 3.35, 0.39], ["Ta", 5.33, 11.97, 3.21], ["Ta", 8.57, 4.03, 0.7], ["Ta", 3.28, 4.9, 2.21], ["Ta", 7.93, 8.72, 1.35], ["Ta", 0.3, 7.5, 10.88], ["Ta", 7.44, 10.15, 10.31], ["Ta", 2.33, 5.12, 10.99], ["Ta", 0.37, 1.19, 0.82], ["Ta", 7.36, 1.65, 2.08], ["Ta", 3.32, 10.32, 1.73], ["Ta", 3.17, 10.38, 4.71], ["Ta", 6.04, 0.34, 9.18], ["Ta", 11.44, 6.78, 8.38], ["Ta", 10.38, 2.05, 11.45], ["Ta", 4.85, 10.83, 6.96], ["Ta", 10.26, 6.31, 2.38], ["Ta", 8.38, 11.32, 3.52], ["Ta", 0.75, 11.43, 6.02], ["Ta", 0.87, 6.56, 1.32], ["Ta", 1.09, 11.71, 3.11], ["Ta", 11.33, 11.6, 11.39], ["Ta", 7.14, 7.28, 6.31], ["Ta", 2.11, 6.51, 8.19], ["Ta", 8.89, 4.05, 9.96], ["Ta", 0.98, 8.56, 6.42], ["Ta", 11.08, 9.97, 4.52], ["Ta", 2.13, 11.44, 11.53], ["Ta", 5.06, 2.15, 6.79], ["Ta", 8.16, 3.9, 3.37], ["Ta", 3.97, 1.57, 10.92], ["Ta", 2.65, 3.16, 8.38], ["Ta", 2.82, 3.81, 5.41], ["Ta", 6.86, 0.25, 5.59], ["Ta", 2.96, 7.97, 12.09], ["Ta", 4.29, 10.54, 9.92], ["Ta", 0.59, 9.58, 0.83], ["Ta", 1.76, 9.29, 9.21]]}, "notes_on_the_results": {"doubts": ["A glass has some crystalline order, by its bonds' orientations or its Bragg peaks."]}, "run_times": ["melting and quenching, on the learned potential PET-MAD-XS, 3 runs (140 atoms): 804 to 951 s each on 4 vCPUs (Intel Xeon).", "relaxations with the learned potential PET-MAD, and not DFT, 3 runs (140 atoms): 25 to 31 s each on 4 vCPUs (Intel Xeon).", "PBEsol relaxation, in VASP, 3 runs (140 atoms): 2,211 to 2,590 s each on 32 vCPUs (AMD EPYC, Intel Xeon).", "r²SCAN single point with optical matrix elements, in VASP, 3 runs (140 atoms): 840 to 1,178 s each on 32 vCPUs (AMD EPYC, Intel Xeon).", "PBEsol single point with optical matrix elements, in VASP, 3 runs (140 atoms): 536 to 782 s each on 32 vCPUs (AMD EPYC, Intel Xeon).", "LDA single point with optical matrix elements, in VASP, 3 runs (140 atoms): 482 to 761 s each on 32 vCPUs (AMD EPYC)."]}